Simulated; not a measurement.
{"formula": "IrPdPt2", "space_group": "P4/mmm", "property": "Bader charges", "method": {"name": "r²SCAN, with Bader's analysis of the density", "program": "our DFT code", "known_error": "In our tests on over 100 crystals, our DFT code's and VASP's mean charges of an element differed by 0.01 e in the median, and by about 0.3 e at most, in perchlorates, where our DFT code's match a calculation with all the electrons."}, "notes": ["A Bader charge is not an oxidation state: in a salt it's usually smaller, and in an alloy it also counts how the atoms share the space.", "Our own script averages the atoms' charges, and gives any maximum of the density on a bond between two like atoms of a non-metal or metalloid to those atoms.", "Electrons between the atoms, as in an electride, count as an atom's unless the density has a maximum there.", "The values leave out spin–orbit coupling.", "The remaining notes are on the crystal's structure and ground state.", "The magnetic orders were compared without spin–orbit coupling, which is strong on Ir, and can change which is lowest."], "caution": "The crystal's structure or ground state is in some doubt; see the notes after the results.", "values": {"mean_charges_e": {"Ir": 0.16, "Pd": 0.08, "Pt": -0.12}, "mean_basin_volumes_Å3": {"Ir": 14.4, "Pd": 14.2, "Pt": 15.6}}, "structure": {"cell": {"a": 2.767, "c": 7.799}, "sites": [["Ir", "1a", 0, 0, 0], ["Pd", "1b", 0, 0, 0.5], ["Pt", "2h", 0.5, 0.5, 0.2427]], "relaxed_in": "r²SCAN", "starting_structure": "a calculated one from the Alexandria database"}, "ground_state": {"method": "r²SCAN", "program": "our DFT code", "energy_above_hull_meV_per_atom": 57, "magnetic_order": "ferromagnetic"}, "notes_on_the_results": {"notes": ["The remaining notes are on the crystal's structure and ground state.", "DFT often gives a metal weak moments that the real one lacks, so this one's may not be real.", "Spin–orbit coupling takes the ground state's largest spin moment from 0.41 to 0.13 μB."]}, "run_times": {"this_property": ["Our DFT code, r²SCAN single point with Bader charges (4 atoms, 3,468 k-points, spin-polarised): 67 s on 4 vCPUs (AMD EPYC)."]}}